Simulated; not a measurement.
{"subject": "Diffusion of one Ni adatom on monolayer WSe₂ under 1.5% of biaxial tension", "series": ["Adatoms on monolayer WSe₂ under 1.5% of biaxial tension, in which the adatom changes", "Ni adatoms on monolayer WSe₂, under strain, in which the biaxial strain changes"], "substrate": "The cell has W₁₆Se₃₂ and one adatom, in 13.40 × 13.40 Å at 60°, and is 18.8 Å high. The sheet is free-standing, with no atom held, and its unstrained r²SCAN+rVV10 lattice constant is 3.299 Å. The clean slab was relaxed in each semilocal method, also from one random shake, which found nothing lower by over 0.02 eV.", "method": {"r²SCAN+rVV10": "Plane-wave PAW in the DFT code, with a cutoff of 510 eV (the middle of a smooth one), 2 × 2 k-points centred on Γ, Gaussian smearing of 0.01 eV extrapolated to zero, and a dipole correction. Spin is collinear, with a free moment. Each site and saddle is converged to 0.03 eV/Å on DFT's own forces, and each saddle's DFT curvature along its path is negative or nearly zero, unless a doubt says otherwise. Forces had an SCF tolerance of 1e-6 eV an atom, which is looser than the default. Each energy had the default, and the program's search for lower electronic states.", "rev-vdW-DF2": "Converged in the same way at its own lattice constant (+0.2%), with a cutoff of 420 eV. Its points began at r²SCAN+rVV10's, and it had no search of its own for other sites or paths.", "PBEsol": "Converged in the same way at its own lattice constant (-0.9%), with a cutoff of 420 eV. Its points began at r²SCAN+rVV10's, and it had no search of its own for other sites or paths.", "HSE06+D3(BJ)": "Single points on r²SCAN+rVV10's structures, at 420 eV, with the search for lower electronic states. D3 has its published weights, under which its coefficients can jump along a path, so the barriers are HSE06's without it. Only each route's highest saddle was repeated.", "search": "The learned potential PET-OMat-S v1.0.0 and then PET-OMAD-S v1.0.0, corrected to this case's 12 r²SCAN+rVV10 points, proposed the structures. From 7 unlike places it found 1 site and traced 1 path between sites. Exchange with the surface's atoms isn't covered. Every energy here is DFT's, but which sites a saddle joins, and the stability of each point in other directions, rest on that corrected potential.", "left_out": "The energies have no zero-point or thermal part, and no spin–orbit coupling. The cell is neutral, and the surface has no defects but those named."}, "known_errors": ["Against 87 measured barriers on flat faces, mostly of metals, r²SCAN+rVV10's median error is 26% (0.08 eV), more often too high than too low, which misses our mark of 20%. Between cases that share an adatom or a substrate and differ by over 0.1 eV, it has the right order in 169 of 186 pairs, with a mean error of 47% of the mean difference. The measurements have errors too, and those of different laboratories sometimes differ severalfold. Only 9 of them aren't on metals (Ge(001), Si(001), TiO2(110), graphene), and there the median error is 31% (0.09 eV), or 26% in PBEsol.", "Against 26 measured adsorption energies of metal atoms, nearly all on metals, r²SCAN+rVV10's median error is 26% (0.53 eV; always guessing the measured median gives 15%), and it binds too strongly in 21. That misses our mark of 10%.", "A harder search from other starts, begun on another potential, was made for 10 random cases of this sort. It changed 1 of 8 barriers by over 0.03 eV (+0.03 eV), and 1 more had a value in only one of the searches. Rearranged structures are only met by chance, and it met one over 0.1 eV below the usual search's lowest in none of those cases. In one its lowest site was 0.4 eV (15%) higher.", "In 5 random cases on sheets, a wider cell changed barriers by a mean of 0.01 eV (2% of their mean size) and at most 0.02 eV, and adsorption energies by a mean of 0.03 eV (1% of their mean size) and at most 0.08 eV. In 1 case the larger cell gave no barrier."], "meanings": "An adsorption energy is from the clean slab and the free atom, and is negative where the atom binds. A barrier for hopping is the highest saddle on the lowest route that was found from the adatom's lowest site to a copy of it, less that site's energy. A structure counts as rearranged, and not as a site, if an atom of the slab has left its place, or if the adatom lies over 2 Å below where it would touch the slab from above (by covalent radii).", "doubts": ["Some of these results are doubtful; see the notes after them."], "energies_eV": {"barrier for hopping, in the easiest direction": {"r²SCAN+rVV10": 1.035, "rev-vdW-DF2": 0.928, "PBEsol": 1.006, "HSE06": 0.946}, "adsorption energy": {"r²SCAN+rVV10": -2.67, "rev-vdW-DF2": -2.866, "PBEsol": -3.464, "HSE06+D3(BJ)": -1.99}, "adsorption energy in the rearranged structure": {"r²SCAN+rVV10": -2.791}}, "agreement_between_methods": ["The barrier for hopping spans 0.107 eV among these 4 methods, or 11% of their mean size.", "The adsorption energy spans 1.474 eV among these 4 methods, or 54% of their mean size.", "They agree on the sign of each energy that more than one of them gives."], "beyond_DFT": "A repeat in the RPA gave no value, as a run crashed, or ran out of time or memory.", "rates_per_second": {"about": "At 25, 100, 250 and 400 °C, for crossing one copy of that saddle from the site that its barrier counts from, by transition-state theory with no tunnelling or recrossing. Every method takes r²SCAN+rVV10's prefactors, which treat the adatom alone, on a held slab, as a quantum harmonic oscillator. The prefactors haven't been checked against measurements, and an error of 0.1 eV in a barrier changes a rate 49-fold at 25 °C and 5.6-fold at 400 °C.", "hopping, in the easiest direction": {"prefactor": "5.7e12, 5.7e12, 5.6e12, 5.6e12 (from vibrations of 6.2, 6.2 and 6.5 THz at the site, and 5.4 and 8.3 THz across the saddle)", "r²SCAN+rVV10": "1.8e-5, 6.0e-2, 6.0e2, 1.0e5", "rev-vdW-DF2": "1.2e-3, 1.7e0, 6.5e3, 6.3e5", "PBEsol": "5.7e-5, 1.5e-1, 1.1e3, 1.7e5", "HSE06": "5.9e-4, 9.5e-1, 4.3e3, 4.6e5", "fastest_over_slowest": "64, 28, 11, 6.3"}}, "routes_in_r²SCAN+rVV10": {"barrier for hopping, in the easiest direction": "Routes of this height span the whole plane. On the corrected potential one of them has 1 move, of 3.4 Å, and advances by (3.4, 0.0) Å."}, "sites_and_saddles_in_r²SCAN+rVV10": {"lowest site": {"place": "the site above W", "nearest_neighbours_A": "3 Se at 2.22, 1 W at 2.54", "height_over_the_clean_slab's_outermost_atom_A": 0.93, "most_displaced_atom_of_the_slab": "Se, by 0.12 Å", "adatom's_Bader_charge_e": 0.22, "adatom's_Hirshfeld_moment_muB": 0.0, "highest_filled_and_lowest_empty_level_at_the_sampled_k_points_from_the_vacuum_eV": {"r²SCAN+rVV10": [-5.13, -3.5], "HSE06+D3(BJ)": [-5.4, -3.3]}, "atoms_around_the_adatom_A": "Ni 0.00 0.00 0.00; Se -1.77 1.02 -0.87; Se 1.77 1.02 -0.87; Se 0.00 -2.04 -0.87; W 0.00 0.00 -2.54; Se 0.00 3.88 -0.92; Se -3.36 -1.94 -0.92; Se 3.36 -1.94 -0.92"}, "saddle of the hop": {"energy_over_the_lowest_site_eV": 1.035, "place": "0.7 Å from a hexagon's centre", "nearest_neighbours_A": "2 Se at 2.13, 1 Se at 2.75, 1 W at 2.83", "height_over_the_clean_slab's_outermost_atom_A": 1.02, "most_displaced_atom_of_the_slab": "Se, by 0.22 Å", "adatom's_Bader_charge_e": 0.25, "adatom's_Hirshfeld_moment_muB": 0.0, "highest_filled_and_lowest_empty_level_at_the_sampled_k_points_from_the_vacuum_eV": {"r²SCAN+rVV10": [-4.82, -3.55], "HSE06+D3(BJ)": [-5.24, -3.36]}, "adatom's_rough_share_of_the_motion_along_the_path": 0.93, "atoms_around_the_adatom_A": "Ni 0.00 0.00 0.00; Se 0.75 1.75 -0.97; Se -1.14 -1.52 -0.97; Se 2.22 -1.28 -0.99; W -1.02 0.59 -2.58; Se -2.74 1.58 -0.99; W 0.58 -2.32 -2.66; W 2.30 0.65 -2.66"}, "rearranged structure": {"energy_over_the_lowest_site_eV": -0.12, "place": "beneath the surface", "nearest_neighbours_A": "3 Se at 2.27, 3 W at 2.32", "height_over_the_clean_slab's_outermost_atom_A": -0.7, "most_displaced_atom_of_the_slab": "W, by 0.23 Å", "adatom's_Bader_charge_e": -0.12, "adatom's_Hirshfeld_moment_muB": 0.0, "highest_filled_and_lowest_empty_level_at_the_sampled_k_points_from_the_vacuum_eV": {"r²SCAN+rVV10": [-5.44, -3.85]}, "atoms_around_the_adatom_A": "Ni 0.00 0.00 0.00; Se -1.83 -1.06 0.84; Se 0.00 2.11 0.84; Se 1.83 -1.06 0.84; W 1.86 1.07 -0.87; W 0.00 -2.15 -0.87; W -1.86 1.07 -0.87; Se -1.66 -0.96 -2.47; Se 0.00 1.91 -2.47; Se 1.66 -0.96 -2.48; W 0.00 3.91 -0.95; W -3.39 -1.96 -0.95; W 3.39 -1.96 -0.95; Se 3.47 2.00 0.76; Se 0.00 -4.01 0.76; Se -3.47 2.00 0.76"}}, "clean_surface": {"band_edges_on_a_Γ_centred_3x3_mesh_from_the_vacuum_eV": {"r²SCAN+rVV10": [-5.41, -3.9], "HSE06+D3(BJ)": [-5.54, -3.71]}, "the_same_at_the_k_points_of_the_adatom's_runs,_which_can_miss_the_edges": {"r²SCAN+rVV10": [-5.55, -3.66], "HSE06+D3(BJ)": [-5.73, -3.45]}}, "free_atom": {"moment_muB": {"r²SCAN+rVV10": 2.0, "rev-vdW-DF2": 2.0, "PBEsol": 2.0, "HSE06+D3(BJ)": 2.0}}, "notes_on_the_results": {"doubts": ["The search met a structure in which the atom has gone beneath the surface, or displaced or reacted with its atoms, and which is 0.12 eV lower in r²SCAN+rVV10. So any barriers are those of a metastable adatom, and the barrier to that structure, which wasn't calculated, may be lower.", "For the free atom, the program warned in rev-vdW-DF2 of unfinished search."]}, "run_times": ["r²SCAN+rVV10 scan of a sheet's lattice constant in the DFT code (3 atoms): 15 s on 8 vCPUs (AMD EPYC).", "r²SCAN+rVV10 relaxation of a clean slab (48 atoms): 191 s on 16 vCPUs (AMD EPYC).", "search for sites and paths on the learned potential PET-OMat-S v1.0.0 (49 atoms): 52 s on 8 vCPUs (Intel Xeon).", "r²SCAN+rVV10 single points that steer the search in the DFT code, 3 runs (49 atoms): 17 to 21 s each on one H100.", "search for sites and paths on the learned potential PET-OMAD-S v1.0.0, corrected to the DFT points so far, 3 runs (49 atoms): 77 to 144 s each on 8 vCPUs (AMD EPYC).", "r²SCAN+rVV10 points that settle a minimum, and its search for lower states, in the DFT code, 2 runs (49 atoms): 31 to 45 s each on one H100.", "r²SCAN+rVV10 points that settle a saddle, and its search for lower states, in the DFT code (49 atoms): 38 s on one H100.", "r²SCAN+rVV10 single point of a clean slab, with the search for lower states, in the DFT code (48 atoms): 21 s on one H100.", "r²SCAN+rVV10 states of a free atom in the DFT code (1 atoms): 150 s on 8 vCPUs (AMD EPYC).", "r²SCAN+rVV10 single point of a clean slab, for its band edges, in the DFT code (48 atoms): 9 s on one H200.", "r²SCAN+rVV10 single points for the adatom's vibrations in the DFT code, 2 runs (49 atoms): 20 to 27 s each on one H100.", "rev-vdW-DF2 scan of a sheet's lattice constant in the DFT code (3 atoms): 22 s on 8 vCPUs (AMD EPYC).", "rev-vdW-DF2 relaxation of a clean slab, 2 runs (48 atoms): 12 to 68 s each on 16 vCPUs (AMD EPYC).", "rev-vdW-DF2 single point of a clean slab, with the search for lower states, in the DFT code (48 atoms): 46 s on 16 vCPUs (AMD EPYC).", "rev-vdW-DF2 states of a free atom in the DFT code (1 atoms): 288 s on 8 vCPUs (AMD EPYC).", "rev-vdW-DF2 points that settle a minimum, and its search for lower states, in the DFT code (49 atoms): 40 s on one H100.", "rev-vdW-DF2 points that settle a saddle, and its search for lower states, in the DFT code (49 atoms): 34 s on one H100.", "PBEsol scan of a sheet's lattice constant in the DFT code (3 atoms): 18 s on 8 vCPUs (AMD EPYC).", "PBEsol relaxation of a clean slab, 2 runs (48 atoms): 9 to 96 s each on 16 vCPUs (AMD EPYC).", "PBEsol single point of a clean slab, with the search for lower states, in the DFT code (48 atoms): 49 s on 16 vCPUs (AMD EPYC).", "PBEsol states of a free atom in the DFT code (1 atoms): 58 s on 8 vCPUs (AMD EPYC).", "PBEsol points that settle a minimum, and its search for lower states, in the DFT code (49 atoms): 21 s on one H100.", "PBEsol points that settle a saddle, and its search for lower states, in the DFT code (49 atoms): 27 s on one H100.", "HSE06+D3(BJ) single point of a clean slab, with the search for lower states, in the DFT code (48 atoms): 47 s on one H200.", "HSE06+D3(BJ) states of a free atom in the DFT code (1 atoms): 130 s on 8 vCPUs (AMD EPYC).", "HSE06+D3(BJ) single point of a clean slab, for its band edges, in the DFT code (48 atoms): 10 s on one H200.", "HSE06+D3(BJ) single points, with the search for lower states, in the DFT code (49 atoms): 64 s on one H100.", "RPA single points on PBEsol's orbitals in the DFT code, with no result as it passed its time limit: 7,204 s on one H100.", "RPA single points on PBEsol's orbitals in the DFT code, with no result as it ran out of memory: 78 s on 4 vCPUs (AMD EPYC)."]}